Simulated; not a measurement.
{"material": "amorphous Si₀.₈Mg₀.₂O₁.₈ on SiGe", "family": "amorphous insulators on silicon, germanium and other cubic channels", "design": {"channel": "SiGe", "host": "Si", "guest": "Mg", "share": 0.2, "nitrogen": 0}, "what": "one cell of amorphous Si₀.₈Mg₀.₂O₁.₈", "formula": "Mg8O72Si32", "method": "Quenched from the melt with the learned potential PET-MAD, which also gave the vibrations, and relaxed with its cell in r²SCAN (our DFT code). The gap with vibrations is from one snapshot, so its difference from the gap at rest is noisy. A gap is at Γ. It passes over one filled level for every 20 anions, and up to as many empty ones that are spread over fewer than ten atoms. The optical permittivity is from r²SCAN in VASP.", "check_against_measurements": {"summary": "This method failed its check, against internal photoemission from one group on 12 channels and photoemission from seven groups on silicon. Between channels, a change in the insulator's conduction edge over the channel's valence edge was 0.68 eV off (root mean square), where 0.5 was allowed and predicting no change gives 0.70. A change of insulator was 0.69 eV off for electrons, against 0.64, and 0.87 for holes, against 0.92. Without silica, both were about twice as far off as predicting no change. Against internal photoemission, the conduction edges of insulators other than silica lay 0.5 eV too low on silicon, on average, and 0.5 eV too high on germanium. Barriers for holes were 0.7 eV too high on average, and Al₂O₃'s and HfO₂'s on silicon 0.9 to 2.3 eV too high. Nine of the alloy channels weren't compared, SiGe among them. The channel's gap, which the barrier for electrons subtracts, is unchecked, as are the density, the permittivity and the bonds.", "properties": {}}, "caveats": ["By our own rule, a cell is partly crystallised if its cations' strongest Bragg peak is over half a perfect crystal's. Glassy ones have 0.15 to 0.4 of it, and some lie between.", "The hybrid's gaps of these glasses can miss those of real films by about 2 eV either way. Silica's is 9.9 eV against a measured 8.9 (Afanas'ev and Stesmans, 2000)."], "quench_ps": 14.1, "partly_crystallised": false, "density_g_cm3": 2.315, "optical_permittivity_zz": 2.18, "gap_ev": {"r2scan": 5.131, "hse06": 6.227, "dielectric_dependent_pbe0": 9.114, "dielectric_dependent_pbe0_with_vibrations": 8.758}, "cations": {"Mg": {"anions_around": 4.625, "median_bond_angstrom": 2.004}, "Si": {"anions_around": 4.0, "median_bond_angstrom": 1.625}}, "largest_force_left_ev_angstrom": 0.044, "structure_from_learned_potential": {"lattice_angstrom": [[11.701, 0.0, 0.0], [0.0, 11.701, 0.0], [0.0, 0.0, 11.701]], "sites_fractional": [["O", 0.0923, 0.128, 0.8489], ["O", 0.4239, 0.4787, 0.1977], ["O", 0.4333, 0.2333, 0.0442], ["Si", 0.7218, 0.6872, 0.3997], ["O", 0.3672, 0.6059, 0.392], ["Si", 0.0176, 0.243, 0.8611], ["Si", 0.5157, 0.3988, 0.2679], ["O", 0.7998, 0.1344, 0.62], ["Si", 0.2396, 0.1123, 0.3453], ["O", 0.8087, 0.6436, 0.4978], ["O", 0.1564, 0.3584, 0.5466], ["O", 0.7277, 0.3171, 0.0467], ["O", 0.9086, 0.1521, 0.24], ["O", 0.5052, 0.4495, 0.9973], ["O", 0.2288, 0.4983, 0.7955], ["Si", 0.1507, 0.8746, 0.3944], ["Si", 0.4254, 0.2129, 0.7409], ["Si", 0.6308, 0.7496, 0.0474], ["O", 0.3084, 0.8584, 0.1624], ["Si", 0.9497, 0.2883, 0.2681], ["O", 0.2541, 0.973, 0.3759], ["Mg", 0.5939, 0.8548, 0.7843], ["Si", 0.443, 0.1723, 0.1679], ["Si", 0.2373, 0.623, 0.3457], ["O", 0.9779, 0.7425, 0.6161], ["O", 0.8646, 0.5711, 0.7029], ["O", 0.953, 0.2564, 0.7383], ["O", 0.2008, 0.7446, 0.3986], ["Si", 0.4181, 0.3453, 0.9656], ["O", 0.5218, 0.9247, 0.3553], ["O", 0.2798, 0.1892, 0.4536], ["O", 0.4728, 0.5443, 0.5875], ["Mg", 0.6372, 0.0972, 0.8033], ["O", 0.7725, 0.6391, 0.2791], ["O", 0.8165, 0.3379, 0.2661], ["O", 0.6339, 0.4401, 0.2102], ["Si", 0.6126, 0.0053, 0.0644], ["O", 0.7262, 0.0328, 0.3181], ["Mg", 0.4003, 0.9434, 0.2601], ["O", 0.8076, 0.428, 0.8661], ["O", 0.7809, 0.3641, 0.651], ["Mg", 0.0149, 0.4989, 0.117], ["O", 0.4445, 0.5962, 0.7877], ["O", 0.582, 0.7525, 0.9209], ["O", 0.5912, 0.7347, 0.67], ["Si", 0.4843, 0.5588, 0.449], ["Si", 0.9859, 0.8812, 0.5998], ["Si", 0.7526, 0.394, 0.1605], ["Mg", 0.0373, 0.0353, 0.2087], ["O", 0.6452, 0.5194, 0.7317], ["O", 0.506, 0.0523, 0.1451], ["O", 0.7474, 0.2228, 0.8242], ["Si", 0.3338, 0.9768, 0.8345], ["O", 0.8868, 0.95, 0.1706], ["Si", 0.8289, 0.6369, 0.155], ["Si", 0.5468, 0.6118, 0.6961], ["O", 0.3632, 0.6211, 0.027], ["O", 0.4222, 0.8766, 0.8059], ["O", 0.6539, 0.993, 0.5208], ["O", 0.2203, 0.6267, 0.2052], ["O", 0.7194, 0.8218, 0.3893], ["O", 0.0586, 0.8862, 0.2974], ["O", 0.2879, 0.3826, 0.9857], ["O", 0.4376, 0.3256, 0.8292], ["Si", 0.7977, 0.3042, 0.9294], ["Mg", 0.9953, 0.8284, 0.1562], ["O", 0.7647, 0.7132, 0.0604], ["O", 0.6197, 0.8728, 0.1089], ["O", 0.5031, 0.2635, 0.2516], ["O", 0.9644, 0.6633, 0.1511], ["O", 0.8308, 0.5015, 0.1134], ["Si", 0.4701, 0.5494, 0.0871], ["O", 0.862, 0.9245, 0.5583], ["Mg", 0.4173, 0.7253, 0.8835], ["O", 0.094, 0.9039, 0.5172], ["Si", 0.0746, 0.4329, 0.4603], ["O", 0.0865, 0.3562, 0.896], ["O", 0.1968, 0.7584, 0.0044], ["Si", 0.9145, 0.6229, 0.5842], ["O", 0.3342, 0.2799, 0.6526], ["O", 0.1455, 0.5417, 0.0119], ["O", 0.0109, 0.9673, 0.7076], ["O", 0.5039, 0.4297, 0.4003], ["Si", 0.8211, 0.2418, 0.6987], ["O", 0.5888, 0.0144, 0.9322], ["O", 0.7222, 0.0828, 0.1028], ["Si", 0.2255, 0.2403, 0.5699], ["O", 0.5949, 0.6339, 0.4182], ["Si", 0.1893, 0.4457, 0.9111], ["O", 0.1515, 0.1429, 0.6342], ["O", 0.3358, 0.1219, 0.2411], ["O", 0.1025, 0.9415, 0.0835], ["O", 0.1585, 0.5135, 0.3811], ["O", 0.1192, 0.1443, 0.2978], ["Si", 0.2264, 0.8899, 0.0595], ["Si", 0.7735, 0.4744, 0.7374], ["Si", 0.8076, 0.0526, 0.2096], ["Si", 0.1184, 0.0504, 0.7344], ["O", 0.3669, 0.111, 0.8128], ["Mg", 0.366, 0.4632, 0.7182], ["O", 0.5615, 0.6472, 0.1157], ["O", 0.2212, 0.9622, 0.7549], ["O", 0.2957, 0.9658, 0.9667], ["O", 0.9979, 0.3394, 0.3916], ["O", 0.9983, 0.5255, 0.5302], ["Si", 0.6484, 0.9424, 0.3921], ["Si", 0.7571, 0.9998, 0.6094], ["O", 0.9176, 0.2411, 0.9579], ["O", 0.0204, 0.3481, 0.1694], ["Si", 0.2305, 0.6422, 0.069], ["O", 0.7101, 0.9649, 0.7337], ["O", 0.5445, 0.1767, 0.6947]]}, "structure_after_r2scan": {"lattice_angstrom": [[12.03, -0.122, 0.125], [-0.122, 11.421, 0.06], [0.125, 0.06, 11.726]], "sites_fractional": [["O", 0.0713, 0.1166, 0.849], ["O", 0.4298, 0.4924, 0.2046], ["O", 0.4229, 0.2263, 0.0488], ["Si", 0.7169, 0.6784, 0.3987], ["O", 0.3622, 0.5997, 0.4115], ["Si", 0.0097, 0.2403, 0.8635], ["Si", 0.5181, 0.4088, 0.2696], ["O", 0.8067, 0.1502, 0.6144], ["Si", 0.2503, 0.1083, 0.3519], ["O", 0.805, 0.6128, 0.4798], ["O", 0.1411, 0.3414, 0.5523], ["O", 0.7208, 0.3192, 0.0479], ["O", 0.9203, 0.1495, 0.2415], ["O", 0.4895, 0.4509, 0.9998], ["O", 0.2278, 0.5029, 0.812], ["Si", 0.1536, 0.8711, 0.3879], ["Si", 0.4095, 0.2119, 0.7485], ["Si", 0.6315, 0.7582, 0.0289], ["O", 0.3323, 0.8629, 0.1632], ["Si", 0.9415, 0.2915, 0.2686], ["O", 0.2622, 0.9653, 0.3825], ["Mg", 0.5939, 0.8548, 0.7514], ["Si", 0.4508, 0.1724, 0.1725], ["Si", 0.2373, 0.6138, 0.3622], ["O", 0.9646, 0.7395, 0.5882], ["O", 0.8472, 0.5873, 0.7002], ["O", 0.9516, 0.2669, 0.7415], ["O", 0.1982, 0.739, 0.4082], ["Si", 0.4048, 0.3422, 0.9732], ["O", 0.542, 0.9135, 0.3518], ["O", 0.2825, 0.1837, 0.4638], ["O", 0.4733, 0.5341, 0.596], ["Mg", 0.6284, 0.1067, 0.7963], ["O", 0.7576, 0.66, 0.2662], ["O", 0.8097, 0.331, 0.2633], ["O", 0.6369, 0.4505, 0.216], ["Si", 0.6254, 0.0183, 0.0651], ["O", 0.7532, 0.0011, 0.3016], ["Mg", 0.4146, 0.9401, 0.2737], ["O", 0.8039, 0.4359, 0.8695], ["O", 0.7809, 0.3758, 0.6537], ["Mg", 0.9978, 0.5071, 0.1118], ["O", 0.4428, 0.6089, 0.7905], ["O", 0.584, 0.7727, 0.9038], ["O", 0.5995, 0.7247, 0.653], ["Si", 0.4806, 0.5533, 0.4573], ["Si", 0.9799, 0.8811, 0.5867], ["Si", 0.7472, 0.3951, 0.1625], ["Mg", 0.0595, 0.0452, 0.1996], ["O", 0.6361, 0.5153, 0.7473], ["O", 0.5269, 0.0606, 0.1557], ["O", 0.7471, 0.227, 0.8222], ["Si", 0.3347, 0.9642, 0.8215], ["O", 0.9191, 0.9559, 0.145], ["Si", 0.8199, 0.6482, 0.1451], ["Si", 0.5455, 0.6078, 0.6993], ["O", 0.3507, 0.6265, 0.0325], ["O", 0.4315, 0.8886, 0.7663], ["O", 0.6682, 0.0164, 0.503], ["O", 0.2274, 0.6116, 0.2227], ["O", 0.7237, 0.814, 0.4229], ["O", 0.0831, 0.8813, 0.2766], ["O", 0.2787, 0.3773, 0.9997], ["O", 0.4205, 0.326, 0.836], ["Si", 0.7925, 0.3069, 0.931], ["Mg", 0.0244, 0.8295, 0.1317], ["O", 0.7576, 0.7104, 0.0409], ["O", 0.6297, 0.8793, 0.0976], ["O", 0.5086, 0.2723, 0.2453], ["O", 0.9523, 0.6738, 0.1402], ["O", 0.8254, 0.5056, 0.1155], ["Si", 0.4602, 0.5581, 0.0843], ["O", 0.8642, 0.9395, 0.5556], ["Mg", 0.4205, 0.7486, 0.8817], ["O", 0.0816, 0.9105, 0.499], ["Si", 0.0652, 0.4214, 0.4691], ["O", 0.0876, 0.3474, 0.9026], ["O", 0.1724, 0.7592, 0.0545], ["Si", 0.902, 0.6138, 0.5742], ["O", 0.3193, 0.2774, 0.6626], ["O", 0.1412, 0.5384, 0.025], ["O", 0.0125, 0.9454, 0.7058], ["O", 0.498, 0.4243, 0.4038], ["Si", 0.8245, 0.2533, 0.7005], ["O", 0.5909, 0.0455, 0.9396], ["O", 0.7429, 0.0827, 0.0988], ["Si", 0.2197, 0.2314, 0.5768], ["O", 0.5898, 0.6277, 0.4163], ["Si", 0.1853, 0.4419, 0.9246], ["O", 0.1493, 0.1271, 0.6398], ["O", 0.353, 0.116, 0.2547], ["O", 0.1482, 0.9769, 0.0737], ["O", 0.1551, 0.5057, 0.3996], ["O", 0.1377, 0.1438, 0.3005], ["Si", 0.2472, 0.8882, 0.0665], ["Si", 0.7648, 0.4831, 0.7435], ["Si", 0.8305, 0.044, 0.1962], ["Si", 0.1109, 0.0356, 0.741], ["O", 0.3513, 0.1063, 0.8242], ["Mg", 0.3594, 0.4702, 0.7302], ["O", 0.5533, 0.6577, 0.0948], ["O", 0.212, 0.95, 0.7685], ["O", 0.3229, 0.8935, 0.9459], ["O", 0.988, 0.3344, 0.3935], ["O", 0.9883, 0.5109, 0.5416], ["Si", 0.6642, 0.936, 0.3892], ["Si", 0.7602, 0.0155, 0.5992], ["O", 0.9087, 0.2442, 0.9586], ["O", 0.0124, 0.3574, 0.1721], ["Si", 0.2249, 0.635, 0.0885], ["O", 0.7029, 0.9778, 0.7196], ["O", 0.5254, 0.1798, 0.6987]]}, "run_times": ["r²SCAN and HSE06 on the channel's crystal in our DFT code (8 atoms): 40 s on 16 vCPUs (AMD EPYC).", "melt, quench and vibrations of the glass with PET-MAD, 6 runs (112 atoms): 4,597 to 8,632 s each on 4 vCPUs (AMD EPYC).", "r²SCAN relaxation of the glass in our DFT code, 6 runs (112 atoms): 106 to 1,488 s each on 16 vCPUs (AMD EPYC, Intel Xeon).", "levels of the glass in our DFT code, once with HSE06 and twice with dielectric-dependent PBE0, 6 runs (112 atoms): 199 to 477 s each on 16 vCPUs (AMD EPYC, Intel Xeon).", "melt and quench of the insulator on the channel with PET-MAD, 10 runs (244 atoms): 1,240 to 1,732 s each on 16 vCPUs (AMD EPYC).", "r²SCAN relaxation of the stack in our DFT code, 10 runs (244 atoms): 248 to 652 s each on 16 vCPUs (AMD EPYC, Intel Xeon)."]}